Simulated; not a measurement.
{"formula": "Ce3Pt3Bi4", "space_group": "I-43d", "property": "electric field gradients and quadrupole couplings", "method": {"name": "r²SCAN+rVV10", "program": "dft", "known_error": "These runs use the DFT code's usual PAW data, as the ground state did."}, "notes": ["Spin–orbit coupling is left out, which can move the gradients at and beside Ce, Pt and Bi. In our tests it moved some heavy elements' by next to nothing, and Bi's in Bi₂Se₃ by over half.", "We haven't compared a gradient at Pt with measurement, so the known error doesn't cover it.", "The remaining notes are on the crystal's structure and ground state.", "r²SCAN leaves the 4f electron of trivalent Ce at the Fermi level, which can make an insulator a metal. A partly filled 4f shell has several states in r²SCAN, and a calculation can end in one that is up to 0.1 eV per atom above the lowest."], "caution": "Some of these results are doubtful; see the notes after them.", "structure": {"cell": {"a": 10.028}, "sites": [["Ce", "12a", 0.375, 0, 0.25], ["Pt", "12b", 0.875, 0, 0.25], ["Bi", "16c", 0.0865, 0.0865, 0.0865]], "relaxed_in": "r²SCAN+rVV10", "starting_structure": "a calculated one from the Materials Project"}, "values": {"sites": {"Ce": {"Vzz_1e21_V_per_m2": null}, "Pt": {"Vzz_1e21_V_per_m2": -4.42, "asymmetry": 0.33}, "Bi": {"Vzz_1e21_V_per_m2": -37.9, "asymmetry": 0.08, "Vzz_axis": "along ⟨111⟩", "isotope": "209Bi", "quadrupole_coupling_size_MHz": 387, "highest_NQR_line_MHz": 64.4}}}, "ground_state": {"method": "r²SCAN+rVV10", "program": "dft", "energy_above_hull_meV_per_atom": 9, "magnetic_order": "antiferromagnetic", "kind_of_order_is_decided_in_this_method": false}, "notes_on_the_results": {"notes": ["The gradients are for atoms at rest. Vzz is the tensor's principal value of largest size. A coupling is the size of eQVzz/h, for the isotope's tabulated quadrupole moment Q (Stone, IAEA, INDC(NDS)-0833, 2021, and for Bi arXiv:2503.19488).", "In 10²¹ V/m², Vzz comes out as +5.51 (asymmetry 0.47) at Ce. That isn't given as a value, since the f shell may be partly filled, and this calculation can't be relied on for which of its orbitals are filled.", "Among the atoms of Bi, Vzz lies along 8 different directions.", "By Löwdin's projections in the DFT code, Bi's p orbital along the axis of Vzz holds 1.25 electrons, and the two across it 1.10 each on average. These counts move charge from anions to cations, so they compare only between sites with like neighbours, and to about 0.03 electron. In our tests an imbalance of under 0.2 electron followed the gradient poorly.", "The gradient at Pt is what is left of large parts that cancel.", "At Pt, a coarser mesh of k-points may change the gradient by up to a quarter, or by 0.04 × 10²¹ V/m² where it is small.", "The gradients are those of the magnetic state, whose order, uneven filling of the orbitals or slight distortion can give a site a gradient or an asymmetry that the structure's symmetry forbids. Where it makes a site's atoms differ, the largest is given. Vzz runs from −37.9 to −33.8 at Bi, from +5.29 to +5.51 at Ce and from −4.42 to −2.96 at Pt. An NQR line leaves out the hyperfine field of that order, which would split it.", "The remaining notes are on the crystal's structure and ground state.", "The magnetic order is undecided, since the lowest states are too close to rank with confidence. Only some starts reach its moments, and DFT often gives such a metal moments that the real one lacks, so this one's may not be real.", "In its magnetic order, a distortion shifts atoms by up to 0.01 Å, which is averaged out in the structure that is given."]}, "run_times": {"this_property": ["r²SCAN+rVV10 single point with electric field gradients (20 atoms, 8×8×8 k-mesh, spin-polarised): 10 min on 60 vCPUs (Intel Xeon).", "r²SCAN+rVV10 single point with electric field gradients on a coarser k-mesh as a check (20 atoms, 192 k-points, spin-polarised): 6.7 min on 16 vCPUs (Intel Xeon).", "r²SCAN+rVV10 single point (20 atoms, 6×6×6 k-mesh, spin-polarised): 25 min on 32 vCPUs (Intel Xeon).", "Together these used 26 vCPU-hours."]}}